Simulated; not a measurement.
{"formula": "Gd3CoNi", "space_group": "C2/m", "property": "relaxed structure and formation energy", "method": {"name": "r²SCAN", "program": "dft", "known_error": "On magnetic metals in our tests, it missed measured formation enthalpies by 0.08 eV per atom and volumes by 2% on average. Its competing phases and elements may have used one too. Put on one zero, their energies agreed within 0.13 meV per atom in nine of ten, but about one magnetic run in fifty ended in another state."}, "notes": ["A learned potential took the relaxation's first steps, and DFT finished it. No distortion of lower symmetry was looked for, except any that an order of spins or orbitals brings, so the crystal may be unstable against one.", "The hull is built from a list of measured and predicted phases of these elements, in the same method. Most of those were relaxed by a learned potential and then loosely by DFT, which in a few left the potential's cell as it was.", "In our tests the cohesive energies of 22 transition metals missed by 0.4 eV per atom on average, and a compound carries its elements' errors in proportion.", "The states at the Fermi level are averaged over about 0.1 eV.", "A label such as Gd1 counts that element's sites, in the structure's order.", "Our list of phases has no other structure of this formula, so none was compared.", "r²SCAN puts the magnetic metals Cr, Fe and Co too low in energy beside many of their compounds, so one that has been made can seem unstable, most of all where that element is among its competing phases. In our tests, the formation energies of CoSb, Co₂P, Zr₂Co, HfCo₂, FeGe, FeSi and Cr₃Si lay about 0.1 to 0.2 eV per atom above measured ones, but those of Pt's alloys with Cr or Fe (CrPt₃, FePt, FePt₃ and Fe₃Pt) lay about as far below.", "r²SCAN can give a metal moments that are too large, or that the real one lacks, and can choose the wrong order."], "values": {"formation_energy_eV_per_atom": -0.145, "energy_above_hull_meV_per_atom": 19, "cohesive_energy_eV_per_atom": 4.43, "band_gap_eV": 0.0, "states_at_fermi_level_per_eV_per_atom": 0.79, "unenhanced_sommerfeld_coefficient_mJ_per_K2_per_mol_of_atoms": 1.87, "density_g_per_cm3": 8.41, "volume_Å3_per_atom": 23.28, "magnetic_order": "ferrimagnetic", "kind_of_order_is_decided_in_this_method": true, "net_moment_μB_per_formula_unit": 22.36, "dimensions_of_bonding": 3, "is_polar": false, "nearest_neighbours_Å": {"Co–Ni": 2.51, "Gd–Co": 2.8, "Gd–Ni": 2.82}, "neighbours": {"Gd1": "2 Co at 2.80 Å, 1 Ni at 3.00 Å and 10 Gd at 3.54 to 3.76 Å", "Gd2": "2 Co at 2.86 Å, 2 Ni at 2.94 Å and 10 Gd at 3.59 to 3.76 Å", "Gd3": "4 Ni (2 at 2.82 and 2 at 2.93 Å), 3 Co (2 at 2.94 and 1 at 3.16 Å) and 8 Gd at 3.54 to 3.76 Å", "Co": "1 Ni at 2.51 Å and 7 Gd at 2.80 to 3.16 Å", "Ni": "1 Co at 2.51 Å, 1 Ni at 2.52 Å and 7 Gd at 2.82 to 3.00 Å"}, "shortest_distances_of_other_pairs_Å": {"Co–Co": 3.76}, "lowest_mixture_of_other_formulas": [{"formula": "Gd3Ni", "space_group": "Cmcm", "share_of_atoms": 0.444, "formation_energy_eV_per_atom": -0.167, "structure_is_from": "our own calculations"}, {"formula": "Gd2Co3", "space_group": "Cmce", "share_of_atoms": 0.333, "formation_energy_eV_per_atom": -0.099, "structure_is_by_analogy": true}, {"formula": "Gd3Ni2", "space_group": "C2/m", "share_of_atoms": 0.222, "formation_energy_eV_per_atom": -0.257}], "energy_above_that_mixture_meV_per_atom": 19}, "measured": ["Measured at an unlisted temperature: a = 13.407 Å, b = 3.812 Å, c = 9.535 Å and β = 109.08° (Provino et al., Journal of Materials Chemistry C, 2016; COD 7234875). The relaxed volume is 1.1% larger. In the measured cell, the relaxed fractional coordinates put every atom within 0.11 Å of its measured place.", "The measured magnetic order of its Gd atoms is ferromagnetic, at 5 K, by magnetisation measurements, on a polycrystal (Provino et al., Journal of Materials Chemistry C, 2016).", "The measured net moment is 22.11 μB per formula unit, in a field of 70 kOe, at 5 K, by magnetisation measurements, on a polycrystal (Provino et al., Journal of Materials Chemistry C, 2016).", "The measured Curie temperature of its Gd atoms is 176 K, by magnetisation measurements, on a polycrystal (Provino et al., Journal of Materials Chemistry C, 2016).", "A real order can be non-collinear, or repeat over a longer distance than any of the few arrangements that are calculated.", "A measured moment includes the orbital part, which a calculation without spin–orbit coupling leaves out.", "Measured: net moment 4.42 μB/atom (in a field of 70 kOe, at 5 K, by magnetisation measurements, on a polycrystal).", "Measured: volume 23.03 Å³/atom (296 K, diffraction)."], "structure": {"cell": {"a": 13.343, "b": 3.763, "c": 9.741, "beta": 107.79}, "sites": [["Gd", "4i", 0.1016, 0, 0.1767], ["Gd", "4i", 0.3588, 0, 0.132], ["Gd", "4i", 0.3682, 0, 0.5059], ["Co", "4i", 0.2366, 0, 0.7255], ["Ni", "4i", 0.0395, 0, 0.6353]], "relaxed_in": "r²SCAN", "before_relaxation": {"source": "a measured one from the Crystallography Open Database", "space_group": "C2/m", "cell": {"a": 13.407, "b": 3.812, "c": 9.535, "beta": 109.08}, "sites": [["Gd", "4i", 0.1037, 0, 0.1773], ["Gd", "4i", 0.3618, 0, 0.126], ["Gd", "4i", 0.3669, 0, 0.5009], ["Co", "4i", 0.2378, 0, 0.7371], ["Ni", "4i", 0.0354, 0, 0.6425]]}}, "notes_on_the_results": {"notes": ["The formation energy is relative to ferromagnetic hcp Gd, ferromagnetic fcc Co (lower in r²SCAN than its usual form) and ferromagnetic fcc Ni.", "The relaxed crystal is itself among the listed phases, and the Materials Project or the COD lists a sample in its space group."]}, "run_times": {"relaxation_and_ground_state": ["r²SCAN single point (10 atoms, 48 k-points, spin-polarised): 65 s on 4 vCPUs (AMD EPYC).", "r²SCAN single point, 5 runs (10 atoms, 225 k-points, spin-polarised, light settings): 63 s to 2.2 min each on 16 vCPUs (AMD EPYC), summing to 9.0 min.", "r²SCAN relaxation (10 atoms, 180 k-points, spin-polarised, 6 steps): 43 s on 16 vCPUs (AMD EPYC).", "r²SCAN single point, 55 runs (spin-polarised): from 16 s (10 atoms, 225 k-points, light settings) to 2.0 min (20 atoms, 120 k-points, light settings) on 16 vCPUs, summing to 34 min.", "r²SCAN single point with band energies, 2 runs (10 atoms, 400 k-points, bands at 141 k-points, spin-polarised): 54 to 64 s each on 16 vCPUs (AMD EPYC).", "Together these used 12 vCPU-hours."]}}